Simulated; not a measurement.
{"formula": "Pb2HgS2I2", "space_group": "C2/m", "property": "refractive index and optical absorption", "method": {"name": "r²SCAN with spin–orbit coupling, by independent particles, with the shift that would give HSE06's gap without the coupling, and without excitons, local fields or phonons", "program": "dft", "known_error": "In our tests it missed 15 measured gaps of compounds of Tl, Pb or Bi by 0.4 eV on average, mostly too low, and eight refractive indices were 4% too high."}, "notes": ["Each transition is smeared by 0.1 eV, which limits how well an onset is placed.", "In our tests on five halides of Tl or Pb, HSE06's gap with the coupling was 0.4 to 1.0 eV narrower than the measured one.", "The remaining notes are on the crystal's structure and ground state.", "Without spin–orbit coupling, the gap in r²SCAN+rVV10 of a halide of Tl or Pb is typically about 10% too narrow.", "With spin–orbit coupling a gap in r²SCAN+rVV10 is usually too narrow, so it needn't be nearer the real one than the gap without."], "values": {"refractive_index_at_long_wavelengths": 2.72, "electronic_permittivity": 7.41, "refractive_index_at_589_nm": 3.06, "refractive_index_at_589_nm_by_polarisation": {"at 8° from c": 2.98, "nearly perpendicular to the bc plane": 3.07, "along b": 3.14}, "birefringence_at_long_wavelengths": 0.086, "birefringence_at_589_nm": 0.168, "abbe_number": null, "onset_of_direct_absorption_at_1_per_μm_eV": 2.57, "onset_above_band_gap_eV": 0.09, "onset_of_direct_absorption_at_10_per_μm_eV": 2.79, "direct_absorption_at_589_nm_per_μm": 0, "efficiency_of_an_ideal_solar_cell_0.5_μm_thick_by_direct_absorption_percent": 10.6}, "structure": {"cell": {"a": 13.931, "b": 4.399, "c": 9.108, "beta": 126.75}, "sites": [["Pb", "4i", 0.1496, 0, 0.7348], ["Hg", "2a", 0, 0, 0], ["S", "4i", 0.1933, 0, 0.0771], ["I", "4i", 0.4298, 0, 0.6487]], "relaxed_in": "r²SCAN+rVV10", "starting_structure": "a calculated one, made by putting other elements into a structure from the Materials Project or the Crystallography Open Database and relaxing it with the learned potential PET-OMat"}, "ground_state": {"method": "r²SCAN+rVV10", "program": "dft", "energy_above_hull_meV_per_atom": 0, "magnetic_order": "none"}, "notes_on_the_results": {"notes": ["Every transition is moved up by 0.42 eV, which without the coupling would make the least direct gap 2.95 eV, as in HSE06. The coupling narrows r²SCAN's least direct gap by 0.38 eV, to 2.14 eV, which the shift makes 2.57 eV. It narrows r²SCAN's band gap by 0.36 eV, and the same change turns the 2.85 eV in HSE06 into 2.48 eV.", "The polarisations' onsets lie close together: their spread, from where one reaches 1 per μm to where all do, is 0.03 eV.", "Up to 10 eV, the mean ε₂, smoothed by 0.1 eV, has peaks of 11 at 4.0 eV and 3.5 at 8.8 eV.", "The mean index rises by 0.4844 from 656 to 486 nm, for an Abbe number of 4.3, which doesn't count, since the crystal absorbs at or near those wavelengths.", "Sunlight (AM1.5G) offers 6.4 mA/cm² above the band gap of 2.48 eV, of which a film 500 nm thick on a mirror, with no reflection at its front, absorbs 5.3 by direct transitions. With only the radiative loss of a perfect absorber with that gap, a film's efficiency would be 10.6%.", "Without the coupling, by the same functional and shift, absorption would reach 1 per μm at 2.97 eV, which is 0.12 eV above its band gap of 2.85 eV; the spread between polarisations would be 0.16 eV; the index at 589 nm would be 2.88; the Abbe number would be 8.4; a film's efficiency would be 4.7%."]}, "run_times": {"this_property": ["r²SCAN single point, 2 runs (7 atoms): 12 s (48 k-points) and 17 s (200 k-points) on 4 vCPUs (Intel Xeon).", "r²SCAN single point with band energies, 4 runs (7 atoms, 48 k-points): from 5 s (bands at 15 k-points) to 14 s (bands at 30 k-points) on 4 vCPUs, summing to 43 s.", "HSE06 single point with band energies (7 atoms, 54 k-points, bands at 8 k-points): 19 s on 16 vCPUs (AMD EPYC).", "r²SCAN+SOC single point with band energies (7 atoms, 48 k-points, with a search for the band edges over many further k-points): 10 s on 16 vCPUs (Intel Xeon).", "r²SCAN+SOC single point with independent-particle optics (7 atoms, 81 k-points, 2,187-point k-mesh for the optics, 174 bands): 6.1 min on 16 vCPUs (Intel Xeon).", "r²SCAN single point with independent-particle optics (7 atoms, 81 k-points, 2,187-point k-mesh for the optics, 87 bands): 78 s on 16 vCPUs (Intel Xeon).", "r²SCAN single point with independent-particle optics (7 atoms, 81 k-points, 87 bands, k·p interpolation between the k-points): 25 s on 4 vCPUs (AMD EPYC).", "Together these used 2.2 vCPU-hours."]}}